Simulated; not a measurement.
{"formula": "Mn4Ta2O9", "space_group": "Cc", "property": "relaxed structure and formation energy", "method": {"name": "r²SCAN+U (U = 1.7 eV on Mn)", "program": "dft", "known_error": "On oxides and halides with a U in our tests, it missed measured formation enthalpies by 0.03 eV per atom and volumes by 1% on average. Its competing phases and elements may have used any of our builds. Put on one zero, their energies agreed within 0.13 meV per atom in nine of ten, but about one magnetic run in fifty ended in another state."}, "notes": ["A learned potential took the relaxation's first steps, and DFT finished it. No distortion of lower symmetry was looked for, except any that an order of spins or orbitals brings, so the crystal may be unstable against one.", "The values with spin–orbit coupling rest on a further run, with no atom moved and the spins started along c. All the others leave it out.", "The hull is built from a list of measured and predicted phases of these elements, in the same method. Most of those were relaxed by a learned potential and then loosely by DFT, which in a few left the potential's cell as it was.", "The energies of the metals with a U, and of O₂, F₂ and Cl₂, each have a shift that is fitted to measured formation enthalpies.", "A label such as Mn1 counts that element's sites, in the structure's order.", "The formation energy is relative to Mn's fitted energy, bcc Ta and O₂'s fitted energy.", "In our tests on oxides of divalent Mn or Ni, the gap in r²SCAN with a U was mostly too narrow, by up to 1.8 eV.", "r²SCAN+U can choose the wrong magnetic order, or give one to a crystal that really has none."], "values": {"formation_energy_eV_per_atom": -2.605, "energy_above_hull_meV_per_atom": 15, "band_gap_eV": 3.05, "gap_is_direct": false, "least_direct_gap_eV": 3.12, "density_g_per_cm3": 6.89, "volume_Å3_per_atom": 11.66, "magnetic_order": "antiferromagnetic", "kind_of_order_is_decided_in_this_method": true, "net_moment_μB_per_formula_unit": 0.0, "formation_energy_with_spin_orbit_eV_per_atom": -2.602, "band_gap_with_spin_orbit_eV": 2.97, "dimensions_of_bonding": 3, "is_polar": true, "nearest_neighbours_Å": {"Ta–O": 1.88, "Mn–O": 2.07}, "neighbours": {"Mn1 and Mn4": "6 O at 2.09 to 2.34 Å [MnO₆ octahedron, uneven bonds, angles 71 to 111°]", "Mn2 and Mn3": "6 O at 2.07 to 2.44 Å [MnO₆ octahedron, uneven bonds, angles 71 to 116°]", "Ta1 and Ta2": "6 O at 1.88 to 2.23 Å [TaO₆ octahedron, uneven bonds, angles 78 to 101°]", "O1, O2, O3, O6, O7 and O8": "1 Ta at 1.88 to 1.99 Å and 3 Mn at 2.07 to 2.39 Å", "O4": "2 Ta at 2.00 and 2.14 Å and 2 Mn at 2.15 and 2.44 Å", "O5": "2 Ta at 2.00 and 2.19 Å and 2 Mn at 2.15 and 2.37 Å", "O9": "2 Ta at 1.99 and 2.23 Å and 2 Mn at 2.10 and 2.34 Å"}, "shortest_distances_of_other_pairs_Å": {"Mn–Ta": 3.02, "Mn–Mn": 3.12, "Ta–Ta": 3.9}, "lowest_mixture_of_other_formulas": [{"formula": "Mn3Ta2O8", "space_group": "C2/c", "share_of_atoms": 0.867, "formation_energy_eV_per_atom": -2.702, "structure_is_by_analogy": true}, {"formula": "MnO", "space_group": "Fm-3m", "share_of_atoms": 0.133, "formation_energy_eV_per_atom": -1.97, "structure_is_from": "the Materials Project"}], "energy_above_that_mixture_meV_per_atom": 0}, "measured": ["Measured on Mn4Ta2O9 (P-3c1): band gap 3.5 eV (powder, UV-vis diffuse reflectance).", "Measured on Mn4Ta2O9 (hexagonal, Mn4Nb2O9 type, P-3c1): density 6.81 g/cm³ (X-ray density)."], "structure": {"cell": {"a": 9.92, "b": 5.327, "c": 13.251, "beta": 92.79}, "sites": [["Mn", "4a", 0, -0.0058, 0], ["Mn", "4a", 0.0289, 0.0125, 0.2393], ["Mn", "4a", 0.2041, 0.4998, 0.5748], ["Mn", "4a", 0.372, 0.0146, 0.4094], ["Ta", "4a", 0.1578, 0.4838, 0.8413], ["Ta", "4a", 0.3209, 0.0086, 0.1664], ["O", "4a", 0.0317, 0.2047, 0.8692], ["O", "4a", 0.0776, 0.3527, 0.4581], ["O", "4a", 0.1455, 0.1301, 0.1074], ["O", "4a", 0.204, 0.3015, 0.716], ["O", "4a", 0.2377, 0.1903, 0.2981], ["O", "4a", 0.3024, 0.3596, 0.9237], ["O", "4a", 0.3579, 0.1878, 0.5515], ["O", "4a", 0.4056, 0.3137, 0.1335], ["O", "4a", 0.4686, 0.1135, 0.7604]], "relaxed_in": "r²SCAN+U (U = 1.7 eV on Mn)", "before_relaxation": {"source": "a calculated one from the Materials Project", "space_group": "Cc", "cell": {"a": 10.052, "b": 5.399, "c": 13.418, "beta": 92.61}, "sites": [["Mn", "4a", 0, 0.0007, 0], ["Mn", "4a", 0.0344, 0.0059, 0.2389], ["Mn", "4a", 0.2049, 0.4993, 0.5747], ["Mn", "4a", 0.3748, 0.007, 0.4084], ["Ta", "4a", 0.1608, 0.4909, 0.8408], ["Ta", "4a", 0.3252, 0.0059, 0.1658], ["O", "4a", 0.0362, 0.2141, 0.8693], ["O", "4a", 0.0816, 0.344, 0.4564], ["O", "4a", 0.1513, 0.1254, 0.106], ["O", "4a", 0.2083, 0.306, 0.7159], ["O", "4a", 0.2417, 0.1849, 0.2969], ["O", "4a", 0.3052, 0.3678, 0.9224], ["O", "4a", 0.3634, 0.1878, 0.5508], ["O", "4a", 0.4099, 0.3087, 0.1332], ["O", "4a", 0.4729, 0.1188, 0.7583]]}}, "notes_on_the_results": {"notes": ["Through its 6 O, each Mn shares faces with 0 to 1 Mn and 0 to 1 Ta, edges with 0 to 3 Mn and 0 to 3 Ta, and corners with 3 to 8 Mn (Mn–O–Mn 111 to 126°) and 1 to 6 Ta. Through its 6 O, each Ta shares a face with 1 Mn, edges with 3 Mn, and corners with 6 Mn and 3 Ta (Ta–O–Ta 141°).", "The crystal lies 15 meV per atom above another structure of this formula, one from the Materials Project in space group P-3c1. That structure has a formation energy of −2.620 eV per atom and 11.8 Å³ per atom, and is listed with 30 atoms in its primitive cell. On its own mesh of k-points, that structure's gap is 3.1 eV in r²SCAN+U (a full calculation may find another magnetic order, and a gap that differs by about 1 eV). The Materials Project or the COD lists a sample in that space group.", "The Mn₃Ta₂O₈ in the mixture lies 18 meV per atom below a measured form, which is in space group I4_1/a (COD 4343261).", "Occupations of the d shells' natural orbitals, out of 1 for each spin, with U = 1.7 eV on Mn: Mn1, majority 1.00 × 2, 0.99, 0.98 × 2 and minority 0.09 × 2, 0.03 × 3; Mn2, majority 1.00 × 2, 0.99 × 3 and minority 0.09, 0.08, 0.04, 0.03 × 2; Mn3, majority 1.00, 0.99 × 4 and minority 0.09, 0.08, 0.04 × 2, 0.03; Mn4, majority 1.00 × 2, 0.99 × 3 and minority 0.09, 0.08, 0.04, 0.03 × 2.", "The band gap is indirect, from the zone-boundary point k = (0.5, 0.5, 0) to Γ. The least direct gap lies at Γ. Here k is in the reciprocal axes of the conventional cell."]}, "run_times": {"relaxation_and_ground_state": ["The learned potential PET-OMat, first guess at the structure, which DFT may not use (30 atoms): 11 s on 4 vCPUs (AMD EPYC).", "r²SCAN+U single point, 73 runs (spin-polarised): from 10 s (30 atoms, 30 k-points, light settings) to 68 s (30 atoms, 120 k-points) on 16 vCPUs (AMD EPYC), summing to 21 min.", "r²SCAN+U relaxation, 3 runs (30 atoms, 30 k-points, spin-polarised, 6 steps): 31 to 37 s each on 16 vCPUs (AMD EPYC), summing to 1.7 min.", "r²SCAN+U single point with band energies, 3 runs (30 atoms, spin-polarised): from 21 s (16 k-points, bands at 16 k-points) to 2.1 min (120 k-points, bands at 132 k-points) on 16 vCPUs (AMD EPYC), summing to 4.3 min.", "r²SCAN+U+SOC single point with band energies (30 atoms, 16 k-points, bands at 16 k-points): 58 s on 16 vCPUs (AMD EPYC).", "Together these used 7.6 vCPU-hours."]}}